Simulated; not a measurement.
{"formula": "CaZn5", "space_group": "P6/mmm", "property": "orbital make-up of the electronic states", "method": {"name": "r²SCAN, with Löwdin's projections of the states", "program": "our DFT code", "known_error": "In our tests on 61 crystals, our DFT code and VASP agreed within 0.05 eV on a centre and 1 point on a share nine times in ten, but another choice of orbitals often changes a share by 10 to 60% of itself, and typically moves a centre by 0.1 eV, or by 0.3 for an early metal's d and 0.7 for a metal's p."}, "notes": ["Our DFT code projects the states on free atoms' orbitals, made orthogonal by Löwdin's method, and our own script averages over energy, so counts and shares are approximate.", "A shell's centre is the mean energy of the middle 80% of its filled states, over all its element's atoms, and its marks are the means around their 10% and 90% points. Its count includes its share of the bonds, so a formally empty shell has one too.", "In our tests against measurement (in arXiv:1505.05245 and arXiv:2007.11150), r²SCAN put the d states of Zn and Cd 1.6 to 3.2 eV too high.", "Energies are from the Fermi level, and states are counted down to −17 eV. A shell may have gaps between its marks, so its centre is a mean and needn't be a level. Weight in a distant band can pull a mark far out, and the centre too.", "Densities of states are of both spins, and are converged to about 5%, except beside narrow peaks and in dips. Those at the Fermi level are averaged over about 0.1 eV, so beside a steep edge they take in its tail.", "The empty d shell of Ca is projected on for the shares, and not for the counts.", "The d shell of Ca is wide enough to take in part of the neighbours' states, so its weight at the Fermi level can be too high."], "caution": "Some of these results are doubtful; see the notes after them.", "values": {"filled_shells": {"Zn 3d": {"electrons_per_atom": 10.0, "centre_eV": -7.66, "lower_mark_eV": -8.3, "upper_mark_eV": -7.1}}, "states_at_the_fermi_level_per_eV_per_atom": 0.31, "mean_states_per_eV_per_atom_in_ranges_from_the_fermi_level": {"−1.5 to 0 eV": 0.35, "−0.3 to 0 eV": 0.36, "0 to 0.3 eV": 0.28, "0 to 1.5 eV": 0.24}, "shares_at_the_fermi_level_percent": {"Ca 3d": 32, "Zn 3d": 2, "the rest": 67}, "states_at_the_fermi_level_per_eV_per_atom_of_its_element": {"Ca 3d": 0.58, "Zn 3d": 0.007}}, "structure": {"cell": {"a": 5.317, "c": 4.169}, "sites": [["Ca", "1a", 0, 0, 0], ["Zn", "2c", "1/3", "2/3", 0], ["Zn", "3g", 0.5, 0, 0.5]], "relaxed_in": "r²SCAN", "starting_structure": "a calculated one from the Materials Project"}, "ground_state": {"method": "r²SCAN", "program": "our DFT code", "energy_above_hull_meV_per_atom": 0, "magnetic_order": "none"}, "notes_on_the_results": {"notes": ["Within 1.5 eV of the Fermi level the density of states, per eV and atom and averaged over about 0.1 eV, is highest (0.45) at −0.35 eV. Within 1.5 eV of the Fermi level it is lowest (0.20) at +1.20 eV.", "The rest of the states lies in shells that aren't named, such as most elements' outer s, or in no orbital, as between the atoms. At the Fermi level it is so large that the named shells are a poor description. Most metals' empty p shells aren't projected on, so their neighbours' counts and shares take in part of that weight."]}, "run_times": {"this_property": ["Our DFT code, r²SCAN single point with density of states, 2 runs (6 atoms, 576 k-points, 3,136-point k-mesh for the density of states): 16 to 17 s each on 4 vCPUs (AMD EPYC).", "Of these, the runs added for the analysis of the shells used 64 vCPU-seconds.", "Of these, the runs added for the analysis of the Fermi level used 68 vCPU-seconds."]}}